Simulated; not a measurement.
{"formula": "Ta2Nb3Ru", "space_group": "Cmmm", "property": "optical response and colour of a metal", "method": {"name": "r²SCAN", "program": "dft", "known_error": "In our tests on 21 metals, its reflectance near 633 nm missed the measured one by 4 percentage points in the median, but by 19 to 28 in copper, TiN and AuAl₂, and in an earlier test by 38 in VN."}, "notes": ["The spectrum is that of independent particles, without local fields or spin–orbit coupling. The free electrons' damping isn't calculated, but taken as 0.1 eV. The transitions between bands are smeared by 0.1 eV, and their lifetimes, which would smooth peaks and dips, are left out.", "A reflectance is a flat surface's at normal incidence, and the colour is that of its mirror reflection in daylight. They and ε are means over polarisations. The film is free-standing and has that mean ε, and the sunlight is AM1.5G. The sphere is far smaller than the wavelength, and a value for a range is a mean over photon energy.", "The lowest plasmon is taken as the first energy at which ε₁ rises through zero with an ε₂ under 2, or under 5 if that zero is sharp. The strongest peak of energy loss can lie far higher. Over 8 eV ε₁ often grazes zero, so the plasmon can be many eV wide, and another zero could have counted. Its energy hasn't been tested against measurement."], "values": {"unscreened_plasma_energy_of_free_electrons_eV": 5.67, "least_unscreened_plasma_energy_over_polarisations_eV": 5.26, "polarisation_of_plasmon_and_onset": "along c", "lowest_plasmon_eV": 22.57, "interband_onset_eV": null, "reflectance_percent": {"450 nm": 58, "550 nm": 61, "633 nm": 63, "650 nm": 63}, "permittivity_at_633_nm": {"ε1": -5.1, "ε2": 30}, "interband_ε2": {"0.5 eV": 76, "0.75 eV": 51, "1 eV": 45, "1.25 eV": 40, "1.5 eV": 33, "2 eV": 29, "3 eV": 20, "5 eV": 16}, "plasmonic_quality_−ε1/ε2_at_633_nm": 0.17, "colour_CIELAB": {"L*": 83, "a*": 0, "b*": 3, "C*": 3}, "sunlight_absorbed_by_an_opaque_piece_percent": 33, "daylight_through_a_10_nm_film_percent": 15, "width_of_hyperbolic_range_eV": 0.0, "absorption_of_a_small_sphere_in_water_um2_per_um3": {"400 to 700 nm": 11, "700 to 1350 nm": 3.7}, "mean_interband_ε2_from_800_to_2500_nm": 46}, "structure": {"cell": {"a": 4.581, "b": 13.71, "c": 6.559}, "sites": [["Ta", "2a", 0, 0, 0], ["Ta", "2d", 0, 0, 0.5], ["Ta", "4i", 0, 0.3322, 0], ["Nb", "4l", 0, 0.5, 0.255], ["Nb", "8n", 0, 0.1687, 0.257], ["Ru", "4j", 0, 0.3324, 0.5]], "relaxed_in": "r²SCAN", "starting_structure": "a calculated one from the Alexandria database"}, "ground_state": {"method": "r²SCAN", "program": "dft", "energy_above_hull_meV_per_atom": 43, "magnetic_order": "none"}, "notes_on_the_results": {"notes": ["The free electrons' plasma energy is 5.67 eV (5.4 along a, 5.3 along b and 6.3 along c). The plasmon is given for light polarised along c, where the crystal conducts best. That polarisation's ε₁ first rises through zero at 14.28 eV, but with an ε₂ of 2.0 that is too damped to count as a plasmon. With such a loss a zero counts only if its width is under a fifth of its energy, and this one's width is 8.25 eV. The lowest zero that is sharp, or has little loss, is the plasmon at 22.57 eV.", "Up to 8 eV, the mean ε₂ of the transitions between bands has a local peak of 17 at 4.7 eV. For light polarised along c, the ε₂ of the transitions between bands is already over 1 at 0.3 eV, the lowest energy that is looked at, so no onset is given. A clear window, in which it stays under 1 just above the plasmon, is looked for only where the plasmon lies under 5 eV.", "The absorption of a small sphere of it in water has no strong, clear peak between 0.5 and 5 eV, but rises to 33 μm² per μm³ by 5 eV. The sphere's plasmon needs ε₁ near −3.5 and a small ε₂.", "From 4.11 eV to 4.46 eV, ε₁ is negative for one polarisation and positive for another. But to count as hyperbolic it has to be larger in size than ε₂ in both, and no such range is 0.05 eV wide. Within that stretch it comes nearest at 4.25 eV, where ε is 0.42 + 15i along a, −0.44 + 15i along b and −0.16 + 16i along c."]}, "run_times": {"this_property": ["r²SCAN single point with independent-particle optics (12 atoms, 320 k-points, 80-point k-mesh for the optics, 206 bands, k·p interpolation between the k-points): 2.4 min on 4 vCPUs (AMD EPYC)."]}}